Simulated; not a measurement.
{"material": "amorphous Ba₀.₈Nb₀.₂O₁.₁₁N₀.₁₂ on 4H-SiC", "family": "amorphous insulators on GaN and silicon carbide", "design": {"channel": "4H-SiC", "host": "Ba", "guest": "Nb", "share": 0.2, "nitrogen": 0.1}, "what": "one periodic stack of amorphous Ba₀.₈Nb₀.₂O₁.₁₁N₀.₁₂ and 4H-SiC(0001), with two interfaces", "formula": "Ba32Nb8C120H24N6O55Si120", "method": "Quenched from the melt with the learned potential PET-MAD, and partly relaxed in r²SCAN with the channel's inner planes held. The barriers use this stack's line-up, HSE06 edges for the channel, and dielectric-dependent PBE0 edges for the vibrating glass. The channel is two mirrored halves, whose backs are capped with hydrogen and face each other across a gap.", "check_against_measurements": {"summary": "Barriers for holes were compared with 18 photoemission values from three groups, mostly of simple oxides on GaN. A change of insulator within one group's values was 0.63 eV off, against 1.03 eV for predicting no change, but among the metal oxides alone it was hardly better than predicting no change. Barriers for electrons failed the same check (1.6 eV off, no better than no change), and oxynitrides, the interface's own dipole and the other properties are unchecked.", "properties": {"barrier for holes": {"bar": "missed, with an error in a change of 0.63 eV, where 0.5 was allowed and predicting no change gives 1.03", "least_change_taken_as_resolved": "0.65 eV"}}, "failed": {"barrier for electrons": "an error in a change of 1.63 eV, against a bar of 0.50 and 1.60 for predicting no change"}}, "known_limit": "Against 12 measured cases on GaN and SiC, ten of this method's conduction edges were within about 0.8 eV, as often high as low. MgO's was about 3 eV too low, and that of an oxide of Al and Ti 1.5 eV too high. So a change in the barrier for electrons between insulators was no better than predicting none.", "caveats": ["By our own rule, a cell is partly crystallised if its cations' strongest Bragg peak is over half a perfect crystal's. Glassy ones have 0.15 to 0.4 of it, and some lie between.", "The hybrid's gaps of these glasses can miss those of real films by about 2 eV either way. Silica's is 9.9 eV against a measured 8.9 (Afanas'ev and Stesmans, 2000), and MgO's barriers on GaN are 2.3 eV for holes and 0.1 for electrons, against a measured 1.2 and 2.8 (Supardan and colleagues, 2019)."], "quench_ps": 13.8, "partly_crystallised": false, "strongest_bragg_peak_of_the_cations": 0.278, "barriers_ev": {"electrons": -0.141, "holes": 1.325}, "r2scan_gap_at_one_k_point_ev": 1.196, "largest_force_left_ev_angstrom": 0.314, "structure_from_learned_potential": {"lattice_angstrom": [[9.228, 5.328, 0.0], [-9.228, 5.328, 0.0], [0.0, 0.0, 51.322]], "sites_fractional": [["Si", 0.0033, 0.5076, 0.5349], ["Si", 0.1686, 0.8371, 0.5229], ["Si", 0.9979, 0.0019, 0.5351], ["Si", 0.1662, 0.3369, 0.526], ["Si", 0.3379, 0.6811, 0.5352], ["Si", 0.3296, 0.166, 0.5342], ["Si", 0.4996, 0.4998, 0.5359], ["Si", 0.6642, 0.8373, 0.5383], ["Si", 0.5033, 0.0037, 0.5345], ["Si", 0.6661, 0.3358, 0.5353], ["Si", 0.8318, 0.665, 0.5367], ["Si", 0.8361, 0.1711, 0.5355], ["C", 0.169, 0.6694, 0.5207], ["C", 0.3368, 0.0043, 0.5206], ["C", 0.1645, 0.1681, 0.5213], ["C", 0.334, 0.5071, 0.5228], ["C", 0.5029, 0.838, 0.5218], ["C", 0.4974, 0.3331, 0.5222], ["C", 0.6669, 0.6697, 0.5239], ["C", 0.8323, 0.0016, 0.523], ["C", 0.6691, 0.1702, 0.5224], ["C", 0.8345, 0.5024, 0.5224], ["C", 0.9991, 0.8349, 0.5219], ["C", 1.0, 0.3387, 0.5213], ["Si", 0.1671, 0.6659, 0.4838], ["Si", 0.336, 0.0021, 0.4838], ["Si", 0.166, 0.1664, 0.4842], ["Si", 0.335, 0.5025, 0.4848], ["Si", 0.5016, 0.8344, 0.4854], ["Si", 0.5003, 0.3338, 0.4855], ["Si", 0.6668, 0.6672, 0.4864], ["Si", 0.8318, 0.9996, 0.486], ["Si", 0.6673, 0.1669, 0.4856], ["Si", 0.8326, 0.5002, 0.4857], ["Si", 0.9975, 0.8328, 0.4843], ["Si", 0.9983, 0.3336, 0.4843], ["C", 0.1667, 0.5, 0.4727], ["C", 0.3333, 0.8333, 0.4727], ["C", 0.1667, 1.0, 0.4727], ["C", 0.3333, 0.3333, 0.4727], ["C", 0.5, 0.6667, 0.4727], ["C", 0.5, 0.1667, 0.4727], ["C", 0.6667, 0.5, 0.4727], ["C", 0.8333, 0.8333, 0.4727], ["C", 0.6667, 1.0, 0.4727], ["C", 0.8333, 0.3333, 0.4727], ["C", 0.0, 0.6667, 0.4727], ["C", 0.0, 0.1667, 0.4727], ["Si", 0.1667, 0.5, 0.4358], ["Si", 0.3333, 0.8333, 0.4358], ["Si", 0.1667, 1.0, 0.4358], ["Si", 0.3333, 0.3333, 0.4358], ["Si", 0.5, 0.6667, 0.4358], ["Si", 0.5, 0.1667, 0.4358], ["Si", 0.6667, 0.5, 0.4358], ["Si", 0.8333, 0.8333, 0.4358], ["Si", 0.6667, 1.0, 0.4358], ["Si", 0.8333, 0.3333, 0.4358], ["Si", 0.0, 0.6667, 0.4358], ["Si", 0.0, 0.1667, 0.4358], ["C", 0.1667, 0.6667, 0.4236], ["C", 0.3333, 0.0, 0.4236], ["C", 0.1667, 0.1667, 0.4236], ["C", 0.3333, 0.5, 0.4236], ["C", 0.5, 0.8333, 0.4236], ["C", 0.5, 0.3333, 0.4236], ["C", 0.6667, 0.6667, 0.4236], ["C", 0.8333, 0.0, 0.4236], ["C", 0.6667, 0.1667, 0.4236], ["C", 0.8333, 0.5, 0.4236], ["C", 0.0, 0.8333, 0.4236], ["C", 0.0, 0.3333, 0.4236], ["Si", 0.1667, 0.6667, 0.3868], ["Si", 0.3333, 0.0, 0.3868], ["Si", 0.1667, 0.1667, 0.3868], ["Si", 0.3333, 0.5, 0.3868], ["Si", 0.5, 0.8333, 0.3868], ["Si", 0.5, 0.3333, 0.3868], ["Si", 0.6667, 0.6667, 0.3868], ["Si", 0.8333, 0.0, 0.3868], ["Si", 0.6667, 0.1667, 0.3868], ["Si", 0.8333, 0.5, 0.3868], ["Si", 0.0, 0.8333, 0.3868], ["Si", 0.0, 0.3333, 0.3868], ["C", 1.0, 0.5, 0.3746], ["C", 0.1667, 0.8333, 0.3746], ["C", 0.0, 0.0, 0.3746], ["C", 0.1667, 0.3333, 0.3746], ["C", 0.3333, 0.6667, 0.3746], ["C", 0.3333, 0.1667, 0.3746], ["C", 0.5, 0.5, 0.3746], ["C", 0.6667, 0.8333, 0.3746], ["C", 0.5, 1.0, 0.3746], ["C", 0.6667, 0.3333, 0.3746], ["C", 0.8333, 0.6667, 0.3746], ["C", 0.8333, 0.1667, 0.3746], ["Si", 1.0, 0.5, 0.3377], ["Si", 0.1667, 0.8333, 0.3377], ["Si", 0.0, 0.0, 0.3377], ["Si", 0.1667, 0.3333, 0.3377], ["Si", 0.3333, 0.6667, 0.3377], ["Si", 0.3333, 0.1667, 0.3377], ["Si", 0.5, 0.5, 0.3377], ["Si", 0.6667, 0.8333, 0.3377], ["Si", 0.5, 1.0, 0.3377], ["Si", 0.6667, 0.3333, 0.3377], ["Si", 0.8333, 0.6667, 0.3377], ["Si", 0.8333, 0.1667, 0.3377], ["C", 0.1667, 0.6667, 0.3254], ["C", 0.3333, 0.0, 0.3254], ["C", 0.1667, 0.1667, 0.3254], ["C", 0.3333, 0.5, 0.3254], ["C", 0.5, 0.8333, 0.3254], ["C", 0.5, 0.3333, 0.3254], ["C", 0.6667, 0.6667, 0.3254], ["C", 0.8333, 0.0, 0.3254], ["C", 0.6667, 0.1667, 0.3254], ["C", 0.8333, 0.5, 0.3254], ["C", 0.0, 0.8333, 0.3254], ["C", 0.0, 0.3333, 0.3254], ["H", 0.1667, 0.6667, 0.3046], ["H", 0.3333, 0.0, 0.3046], ["H", 0.1667, 0.1667, 0.3046], ["H", 0.3333, 0.5, 0.3046], ["H", 0.5, 0.8333, 0.3046], ["H", 0.5, 0.3333, 0.3046], ["H", 0.6667, 0.6667, 0.3046], ["H", 0.8333, 0.0, 0.3046], ["H", 0.6667, 0.1667, 0.3046], ["H", 0.8333, 0.5, 0.3046], ["H", 0.0, 0.8333, 0.3046], ["H", 0.0, 0.3333, 0.3046], ["Si", 0.999, 0.5024, 0.9991], ["Si", 0.1762, 0.8339, 0.9979], ["Si", 0.9974, 0.0059, 0.9994], ["Si", 0.1659, 0.3353, 0.997], ["Si", 0.3335, 0.6674, 0.001], ["Si", 0.3349, 0.1651, 0.9967], ["Si", 0.499, 0.4994, 0.9979], ["Si", 0.6669, 0.8561, 0.0028], ["Si", 0.5206, 0.0009, 0.0028], ["Si", 0.6652, 0.3304, 0.9991], ["Si", 0.8348, 0.6751, 0.997], ["Si", 0.8118, 0.147, 0.0027], ["C", 0.1659, 0.6652, 0.0124], ["C", 0.3431, 0.0019, 0.0102], ["C", 0.1692, 0.1696, 0.0102], ["C", 0.3316, 0.4985, 0.0114], ["C", 0.4939, 0.8281, 0.0152], ["C", 0.4995, 0.3335, 0.0109], ["C", 0.6664, 0.6758, 0.0096], ["C", 0.8379, 0.0015, 0.0155], ["C", 0.6671, 0.1729, 0.0154], ["C", 0.8315, 0.5041, 0.0104], ["C", 0.0055, 0.8383, 0.01], ["C", 0.992, 0.3267, 0.0095], ["Si", 0.1662, 0.6667, 0.049], ["Si", 0.3352, 0.0007, 0.0482], ["Si", 0.1678, 0.1679, 0.048], ["Si", 0.3328, 0.4989, 0.0485], ["Si", 0.4983, 0.8318, 0.0508], ["Si", 0.4994, 0.3329, 0.0481], ["Si", 0.6667, 0.6684, 0.0481], ["Si", 0.8347, 0.0001, 0.0508], ["Si", 0.6666, 0.1683, 0.0508], ["Si", 0.8331, 0.5012, 0.0481], ["Si", 0.0011, 0.8339, 0.0479], ["Si", 0.9986, 0.3318, 0.0482], ["C", 0.1667, 0.5, 0.0612], ["C", 0.3333, 0.8333, 0.0612], ["C", 0.1667, 1.0, 0.0612], ["C", 0.3333, 0.3333, 0.0612], ["C", 0.5, 0.6667, 0.0612], ["C", 0.5, 0.1667, 0.0612], ["C", 0.6667, 0.5, 0.0612], ["C", 0.8333, 0.8333, 0.0612], ["C", 0.6667, 1.0, 0.0612], ["C", 0.8333, 0.3333, 0.0612], ["C", 0.0, 0.6667, 0.0612], ["C", 0.0, 0.1667, 0.0612], ["Si", 0.1667, 0.5, 0.0981], ["Si", 0.3333, 0.8333, 0.0981], ["Si", 0.1667, 1.0, 0.0981], ["Si", 0.3333, 0.3333, 0.0981], ["Si", 0.5, 0.6667, 0.0981], ["Si", 0.5, 0.1667, 0.0981], ["Si", 0.6667, 0.5, 0.0981], ["Si", 0.8333, 0.8333, 0.0981], ["Si", 0.6667, 1.0, 0.0981], ["Si", 0.8333, 0.3333, 0.0981], ["Si", 0.0, 0.6667, 0.0981], ["Si", 0.0, 0.1667, 0.0981], ["C", 0.1667, 0.6667, 0.1104], ["C", 0.3333, 0.0, 0.1104], ["C", 0.1667, 0.1667, 0.1104], ["C", 0.3333, 0.5, 0.1104], ["C", 0.5, 0.8333, 0.1104], ["C", 0.5, 0.3333, 0.1104], ["C", 0.6667, 0.6667, 0.1104], ["C", 0.8333, 0.0, 0.1104], ["C", 0.6667, 0.1667, 0.1104], ["C", 0.8333, 0.5, 0.1104], ["C", 0.0, 0.8333, 0.1104], ["C", 0.0, 0.3333, 0.1104], ["Si", 0.1667, 0.6667, 0.1472], ["Si", 0.3333, 0.0, 0.1472], ["Si", 0.1667, 0.1667, 0.1472], ["Si", 0.3333, 0.5, 0.1472], ["Si", 0.5, 0.8333, 0.1472], ["Si", 0.5, 0.3333, 0.1472], ["Si", 0.6667, 0.6667, 0.1472], ["Si", 0.8333, 0.0, 0.1472], ["Si", 0.6667, 0.1667, 0.1472], ["Si", 0.8333, 0.5, 0.1472], ["Si", 0.0, 0.8333, 0.1472], ["Si", 0.0, 0.3333, 0.1472], ["C", 1.0, 0.5, 0.1593], ["C", 0.1667, 0.8333, 0.1593], ["C", 0.0, 0.0, 0.1593], ["C", 0.1667, 0.3333, 0.1593], ["C", 0.3333, 0.6667, 0.1593], ["C", 0.3333, 0.1667, 0.1593], ["C", 0.5, 0.5, 0.1593], ["C", 0.6667, 0.8333, 0.1593], ["C", 0.5, 1.0, 0.1593], ["C", 0.6667, 0.3333, 0.1593], ["C", 0.8333, 0.6667, 0.1593], ["C", 0.8333, 0.1667, 0.1593], ["Si", 1.0, 0.5, 0.1962], ["Si", 0.1667, 0.8333, 0.1962], ["Si", 0.0, 0.0, 0.1962], ["Si", 0.1667, 0.3333, 0.1962], ["Si", 0.3333, 0.6667, 0.1962], ["Si", 0.3333, 0.1667, 0.1962], ["Si", 0.5, 0.5, 0.1962], ["Si", 0.6667, 0.8333, 0.1962], ["Si", 0.5, 1.0, 0.1962], ["Si", 0.6667, 0.3333, 0.1962], ["Si", 0.8333, 0.6667, 0.1962], ["Si", 0.8333, 0.1667, 0.1962], ["C", 0.1667, 0.6667, 0.2085], ["C", 0.3333, 0.0, 0.2085], ["C", 0.1667, 0.1667, 0.2085], ["C", 0.3333, 0.5, 0.2085], ["C", 0.5, 0.8333, 0.2085], ["C", 0.5, 0.3333, 0.2085], ["C", 0.6667, 0.6667, 0.2085], ["C", 0.8333, 0.0, 0.2085], ["C", 0.6667, 0.1667, 0.2085], ["C", 0.8333, 0.5, 0.2085], ["C", 0.0, 0.8333, 0.2085], ["C", 0.0, 0.3333, 0.2085], ["H", 0.1667, 0.6667, 0.2294], ["H", 0.3333, 0.0, 0.2294], ["H", 0.1667, 0.1667, 0.2294], ["H", 0.3333, 0.5, 0.2294], ["H", 0.5, 0.8333, 0.2294], ["H", 0.5, 0.3333, 0.2294], ["H", 0.6667, 0.6667, 0.2294], ["H", 0.8333, 0.0, 0.2294], ["H", 0.6667, 0.1667, 0.2294], ["H", 0.8333, 0.5, 0.2294], ["H", 0.0, 0.8333, 0.2294], ["H", 0.0, 0.3333, 0.2294], ["Nb", 0.0159, 0.972, 0.6641], ["O", 0.3452, 0.9026, 0.6109], ["N", 0.9293, 0.1769, 0.865], ["Ba", 0.3546, 0.3282, 0.9287], ["Ba", 0.2487, 0.4636, 0.5917], ["Ba", 0.1237, 0.8407, 0.5832], ["Nb", 0.924, 0.0303, 0.8846], ["O", 0.0938, 0.4585, 0.631], ["O", 0.6165, 0.536, 0.9031], ["O", 0.4061, 0.9474, 0.8882], ["O", 0.4876, 0.5264, 0.746], ["O", 0.4577, 0.7129, 0.6186], ["O", 0.9382, 0.9027, 0.8611], ["O", 0.7284, 0.1527, 0.7565], ["O", 0.0455, 0.1574, 0.6605], ["O", 0.3266, 0.1519, 0.9649], ["Ba", 0.4624, 0.2054, 0.5996], ["Ba", 0.008, 0.111, 0.8179], ["Nb", 0.9996, 0.568, 0.7258], ["O", 0.1959, 0.8347, 0.9667], ["O", 0.1507, 0.3472, 0.7896], ["Ba", 0.932, 0.3573, 0.6695], ["O", 0.8319, 0.6854, 0.9651], ["Ba", 0.8635, 0.7348, 0.8234], ["O", 0.4863, 0.2788, 0.6871], ["Ba", 0.5972, 0.2853, 0.7386], ["Ba", 0.6252, 0.8379, 0.6625], ["O", 0.8825, 0.8611, 0.6383], ["Ba", 0.8547, 0.3758, 0.5992], ["O", 0.0308, 0.5268, 0.5656], ["Ba", 0.7525, 0.7062, 0.7459], ["O", 0.297, 0.1305, 0.5644], ["O", 0.4638, 0.281, 0.8668], ["O", 0.3449, 0.5735, 0.9211], ["Ba", 0.6439, 0.6112, 0.6049], ["O", 0.7897, 0.4692, 0.7034], ["Ba", 0.859, 0.105, 0.7181], ["O", 0.1006, 0.1024, 0.9043], ["O", 0.8477, 0.6725, 0.5679], ["Ba", 0.8859, 0.1836, 0.94], ["O", 0.1251, 0.9342, 0.8181], ["O", 0.4043, 0.8316, 0.6849], ["Ba", 0.24, 0.9358, 0.7092], ["O", 0.7738, 0.1106, 0.8062], ["Ba", 0.2179, 0.7214, 0.6483], ["Ba", 0.2537, 0.3078, 0.7489], ["Ba", 0.8861, 0.0456, 0.6014], ["O", 0.6439, 0.022, 0.6165], ["O", 0.1905, 0.9752, 0.6597], ["Ba", 0.2772, 0.9244, 0.7832], ["O", 0.0164, 0.5144, 0.9675], ["O", 0.6639, 0.2956, 0.9683], ["O", 0.4897, 0.0024, 0.5657], ["O", 0.0491, 0.4666, 0.9193], ["Ba", 0.0543, 0.899, 0.9402], ["O", 0.9648, 0.0172, 0.9686], ["O", 0.156, 0.7248, 0.7438], ["O", 0.8607, 0.526, 0.7539], ["O", 0.599, 0.5842, 0.6682], ["Ba", 0.6473, 0.1456, 0.8697], ["O", 0.675, 0.8886, 0.7411], ["Nb", 0.6567, 0.4468, 0.6756], ["N", 0.6635, 0.9984, 0.9782], ["Ba", 0.481, 0.0439, 0.94], ["Ba", 0.3785, 0.5814, 0.81], ["O", 0.04, 0.4168, 0.7249], ["O", 0.7534, 0.944, 0.9057], ["Nb", 0.6782, 0.9678, 0.7783], ["Ba", 0.515, 0.085, 0.6578], ["Nb", 0.6084, 0.474, 0.8688], ["O", 0.7832, 0.4864, 0.858], ["O", 0.3358, 0.7016, 0.5663], ["Ba", 0.3103, 0.3891, 0.6602], ["Ba", 0.6168, 0.7313, 0.9436], ["O", 0.4802, 0.4879, 0.5667], ["Nb", 0.1926, 0.5281, 0.9461], ["O", 0.7873, 0.8662, 0.7886], ["O", 0.3867, 0.3731, 0.6203], ["Nb", 0.5057, 0.8712, 0.5944], ["Ba", 0.412, 0.7201, 0.7335], ["O", 0.0054, 0.9933, 0.5659], ["O", 0.5782, 0.5929, 0.846], ["O", 0.6638, 0.339, 0.5665], ["Ba", 0.4435, 0.7344, 0.8798], ["O", 0.4998, 0.495, 0.9665], ["N", 0.4826, 0.8482, 0.7842], ["Ba", 0.9175, 0.3557, 0.7847], ["O", 0.953, 0.9186, 0.6985], ["O", 0.73, 0.1043, 0.6796], ["Ba", 0.2365, 0.0107, 0.8644], ["O", 0.2527, 0.6065, 0.8474], ["O", 0.8646, 0.1973, 0.5662], ["Ba", 0.8044, 0.475, 0.9337], ["O", 0.3282, 0.114, 0.7484], ["N", 0.1682, 0.3612, 0.9628], ["O", 0.0592, 0.66, 0.6934], ["O", 0.6983, 0.2253, 0.9135], ["N", 0.6453, 0.8486, 0.5713], ["Ba", 0.0273, 0.4578, 0.8703], ["N", 0.7105, 0.3889, 0.6458], ["O", 0.3482, 0.6841, 0.969]]}, "structure_after_r2scan": {"lattice_angstrom": [[9.228, 5.328, 0.0], [-9.228, 5.328, 0.0], [0.0, 0.0, 51.322]], "sites_fractional": [["Si", 0.0034, 0.5072, 0.5349], ["Si", 0.1692, 0.8359, 0.5245], ["Si", 0.9976, 0.0022, 0.5351], ["Si", 0.1658, 0.335, 0.5257], ["Si", 0.3371, 0.6758, 0.5351], ["Si", 0.3302, 0.1657, 0.5344], ["Si", 0.5, 0.4981, 0.5354], ["Si", 0.6633, 0.8347, 0.5382], ["Si", 0.5025, 0.0001, 0.5348], ["Si", 0.6658, 0.3342, 0.5354], ["Si", 0.8316, 0.6636, 0.5367], ["Si", 0.8357, 0.1702, 0.5357], ["C", 0.1693, 0.6687, 0.5208], ["C", 0.3368, 0.0032, 0.5209], ["C", 0.1647, 0.1667, 0.5212], ["C", 0.334, 0.5043, 0.5223], ["C", 0.5018, 0.8353, 0.5219], ["C", 0.4981, 0.332, 0.5221], ["C", 0.6671, 0.6684, 0.5238], ["C", 0.8317, 0.0006, 0.5232], ["C", 0.668, 0.1682, 0.5227], ["C", 0.834, 0.501, 0.5225], ["C", 0.9995, 0.8344, 0.5224], ["C", 0.9998, 0.3377, 0.5215], ["Si", 0.1672, 0.6663, 0.484], ["Si", 0.3358, 0.0016, 0.484], ["Si", 0.1661, 0.1662, 0.4842], ["Si", 0.3348, 0.5018, 0.4846], ["Si", 0.5014, 0.834, 0.4856], ["Si", 0.5003, 0.3334, 0.4856], ["Si", 0.6669, 0.6668, 0.4864], ["Si", 0.8317, 0.9994, 0.4861], ["Si", 0.667, 0.1663, 0.4858], ["Si", 0.8326, 0.4999, 0.4858], ["Si", 0.9978, 0.8326, 0.4846], ["Si", 0.9983, 0.3335, 0.4844], ["C", 0.1667, 0.5, 0.4727], ["C", 0.3333, 0.8333, 0.4727], ["C", 0.1667, 1.0, 0.4727], ["C", 0.3333, 0.3333, 0.4727], ["C", 0.5, 0.6667, 0.4727], ["C", 0.5, 0.1667, 0.4727], ["C", 0.6667, 0.5, 0.4727], ["C", 0.8333, 0.8333, 0.4727], ["C", 0.6667, 1.0, 0.4727], ["C", 0.8333, 0.3333, 0.4727], ["C", 0.0, 0.6667, 0.4727], ["C", 0.0, 0.1667, 0.4727], ["Si", 0.1667, 0.5, 0.4358], ["Si", 0.3333, 0.8333, 0.4358], ["Si", 0.1667, 1.0, 0.4358], ["Si", 0.3333, 0.3333, 0.4358], ["Si", 0.5, 0.6667, 0.4358], ["Si", 0.5, 0.1667, 0.4358], ["Si", 0.6667, 0.5, 0.4358], ["Si", 0.8333, 0.8333, 0.4358], ["Si", 0.6667, 1.0, 0.4358], ["Si", 0.8333, 0.3333, 0.4358], ["Si", 0.0, 0.6667, 0.4358], ["Si", 0.0, 0.1667, 0.4358], ["C", 0.1667, 0.6667, 0.4236], ["C", 0.3333, 0.0, 0.4236], ["C", 0.1667, 0.1667, 0.4236], ["C", 0.3333, 0.5, 0.4236], ["C", 0.5, 0.8333, 0.4236], ["C", 0.5, 0.3333, 0.4236], ["C", 0.6667, 0.6667, 0.4236], ["C", 0.8333, 0.0, 0.4236], ["C", 0.6667, 0.1667, 0.4236], ["C", 0.8333, 0.5, 0.4236], ["C", 0.0, 0.8333, 0.4236], ["C", 0.0, 0.3333, 0.4236], ["Si", 0.1667, 0.6667, 0.3868], ["Si", 0.3333, 0.0, 0.3868], ["Si", 0.1667, 0.1667, 0.3868], ["Si", 0.3333, 0.5, 0.3868], ["Si", 0.5, 0.8333, 0.3868], ["Si", 0.5, 0.3333, 0.3868], ["Si", 0.6667, 0.6667, 0.3868], ["Si", 0.8333, 0.0, 0.3868], ["Si", 0.6667, 0.1667, 0.3868], ["Si", 0.8333, 0.5, 0.3868], ["Si", 0.0, 0.8333, 0.3868], ["Si", 0.0, 0.3333, 0.3868], ["C", 1.0, 0.5, 0.3746], ["C", 0.1667, 0.8333, 0.3746], ["C", 0.0, 0.0, 0.3746], ["C", 0.1667, 0.3333, 0.3746], ["C", 0.3333, 0.6667, 0.3746], ["C", 0.3333, 0.1667, 0.3746], ["C", 0.5, 0.5, 0.3746], ["C", 0.6667, 0.8333, 0.3746], ["C", 0.5, 1.0, 0.3746], ["C", 0.6667, 0.3333, 0.3746], ["C", 0.8333, 0.6667, 0.3746], ["C", 0.8333, 0.1667, 0.3746], ["Si", 1.0, 0.5, 0.3377], ["Si", 0.1667, 0.8333, 0.3377], ["Si", 0.0, 0.0, 0.3377], ["Si", 0.1667, 0.3333, 0.3377], ["Si", 0.3333, 0.6667, 0.3377], ["Si", 0.3333, 0.1667, 0.3377], ["Si", 0.5, 0.5, 0.3377], ["Si", 0.6667, 0.8333, 0.3377], ["Si", 0.5, 1.0, 0.3377], ["Si", 0.6667, 0.3333, 0.3377], ["Si", 0.8333, 0.6667, 0.3377], ["Si", 0.8333, 0.1667, 0.3377], ["C", 0.1667, 0.6667, 0.3254], ["C", 0.3333, 0.0, 0.3254], ["C", 0.1667, 0.1667, 0.3254], ["C", 0.3333, 0.5, 0.3254], ["C", 0.5, 0.8333, 0.3254], ["C", 0.5, 0.3333, 0.3254], ["C", 0.6667, 0.6667, 0.3254], ["C", 0.8333, 0.0, 0.3254], ["C", 0.6667, 0.1667, 0.3254], ["C", 0.8333, 0.5, 0.3254], ["C", 0.0, 0.8333, 0.3254], ["C", 0.0, 0.3333, 0.3254], ["H", 0.1667, 0.6667, 0.3046], ["H", 0.3333, 0.0, 0.3046], ["H", 0.1667, 0.1667, 0.3046], ["H", 0.3333, 0.5, 0.3046], ["H", 0.5, 0.8333, 0.3046], ["H", 0.5, 0.3333, 0.3046], ["H", 0.6667, 0.6667, 0.3046], ["H", 0.8333, 0.0, 0.3046], ["H", 0.6667, 0.1667, 0.3046], ["H", 0.8333, 0.5, 0.3046], ["H", 0.0, 0.8333, 0.3046], ["H", 0.0, 0.3333, 0.3046], ["Si", 0.9991, 0.5006, 0.9991], ["Si", 0.1755, 0.8319, 0.9983], ["Si", 0.9964, 0.0021, 0.9997], ["Si", 0.1648, 0.332, 0.9977], ["Si", 0.332, 0.6643, 0.001], ["Si", 0.3335, 0.1623, 0.9974], ["Si", 0.4974, 0.495, 0.9982], ["Si", 0.6664, 0.8542, 0.003], ["Si", 0.5195, 0.9988, 0.0033], ["Si", 0.6634, 0.3265, 0.9993], ["Si", 0.832, 0.6692, 0.9971], ["Si", 0.8115, 0.1456, 0.003], ["C", 0.1656, 0.6635, 0.0125], ["C", 0.3417, 0.9998, 0.0107], ["C", 0.1677, 0.1666, 0.0106], ["C", 0.331, 0.4963, 0.0115], ["C", 0.4923, 0.8249, 0.0152], ["C", 0.4986, 0.3307, 0.0112], ["C", 0.6649, 0.6725, 0.0095], ["C", 0.8377, 0.9997, 0.0156], ["C", 0.6664, 0.1706, 0.0156], ["C", 0.8308, 0.5004, 0.0104], ["C", 0.0034, 0.8344, 0.01], ["C", 0.992, 0.3257, 0.0097], ["Si", 0.1661, 0.6662, 0.0489], ["Si", 0.3356, 0.0004, 0.0484], ["Si", 0.1675, 0.1674, 0.048], ["Si", 0.3327, 0.4985, 0.0485], ["Si", 0.4978, 0.8311, 0.0507], ["Si", 0.4993, 0.3325, 0.0482], ["Si", 0.6663, 0.6684, 0.048], ["Si", 0.8347, 0.9999, 0.0508], ["Si", 0.6665, 0.1681, 0.0508], ["Si", 0.8329, 0.5005, 0.048], ["Si", 0.0008, 0.8332, 0.0478], ["Si", 0.998, 0.3311, 0.0482], ["C", 0.1667, 0.5, 0.0612], ["C", 0.3333, 0.8333, 0.0612], ["C", 0.1667, 1.0, 0.0612], ["C", 0.3333, 0.3333, 0.0612], ["C", 0.5, 0.6667, 0.0612], ["C", 0.5, 0.1667, 0.0612], ["C", 0.6667, 0.5, 0.0612], ["C", 0.8333, 0.8333, 0.0612], ["C", 0.6667, 1.0, 0.0612], ["C", 0.8333, 0.3333, 0.0612], ["C", 0.0, 0.6667, 0.0612], ["C", 0.0, 0.1667, 0.0612], ["Si", 0.1667, 0.5, 0.0981], ["Si", 0.3333, 0.8333, 0.0981], ["Si", 0.1667, 1.0, 0.0981], ["Si", 0.3333, 0.3333, 0.0981], ["Si", 0.5, 0.6667, 0.0981], ["Si", 0.5, 0.1667, 0.0981], ["Si", 0.6667, 0.5, 0.0981], ["Si", 0.8333, 0.8333, 0.0981], ["Si", 0.6667, 1.0, 0.0981], ["Si", 0.8333, 0.3333, 0.0981], ["Si", 0.0, 0.6667, 0.0981], ["Si", 0.0, 0.1667, 0.0981], ["C", 0.1667, 0.6667, 0.1104], ["C", 0.3333, 0.0, 0.1104], ["C", 0.1667, 0.1667, 0.1104], ["C", 0.3333, 0.5, 0.1104], ["C", 0.5, 0.8333, 0.1104], ["C", 0.5, 0.3333, 0.1104], ["C", 0.6667, 0.6667, 0.1104], ["C", 0.8333, 0.0, 0.1104], ["C", 0.6667, 0.1667, 0.1104], ["C", 0.8333, 0.5, 0.1104], ["C", 0.0, 0.8333, 0.1104], ["C", 0.0, 0.3333, 0.1104], ["Si", 0.1667, 0.6667, 0.1472], ["Si", 0.3333, 0.0, 0.1472], ["Si", 0.1667, 0.1667, 0.1472], ["Si", 0.3333, 0.5, 0.1472], ["Si", 0.5, 0.8333, 0.1472], ["Si", 0.5, 0.3333, 0.1472], ["Si", 0.6667, 0.6667, 0.1472], ["Si", 0.8333, 0.0, 0.1472], ["Si", 0.6667, 0.1667, 0.1472], ["Si", 0.8333, 0.5, 0.1472], ["Si", 0.0, 0.8333, 0.1472], ["Si", 0.0, 0.3333, 0.1472], ["C", 1.0, 0.5, 0.1593], ["C", 0.1667, 0.8333, 0.1593], ["C", 0.0, 0.0, 0.1593], ["C", 0.1667, 0.3333, 0.1593], ["C", 0.3333, 0.6667, 0.1593], ["C", 0.3333, 0.1667, 0.1593], ["C", 0.5, 0.5, 0.1593], ["C", 0.6667, 0.8333, 0.1593], ["C", 0.5, 1.0, 0.1593], ["C", 0.6667, 0.3333, 0.1593], ["C", 0.8333, 0.6667, 0.1593], ["C", 0.8333, 0.1667, 0.1593], ["Si", 1.0, 0.5, 0.1962], ["Si", 0.1667, 0.8333, 0.1962], ["Si", 0.0, 0.0, 0.1962], ["Si", 0.1667, 0.3333, 0.1962], ["Si", 0.3333, 0.6667, 0.1962], ["Si", 0.3333, 0.1667, 0.1962], ["Si", 0.5, 0.5, 0.1962], ["Si", 0.6667, 0.8333, 0.1962], ["Si", 0.5, 1.0, 0.1962], ["Si", 0.6667, 0.3333, 0.1962], ["Si", 0.8333, 0.6667, 0.1962], ["Si", 0.8333, 0.1667, 0.1962], ["C", 0.1667, 0.6667, 0.2085], ["C", 0.3333, 0.0, 0.2085], ["C", 0.1667, 0.1667, 0.2085], ["C", 0.3333, 0.5, 0.2085], ["C", 0.5, 0.8333, 0.2085], ["C", 0.5, 0.3333, 0.2085], ["C", 0.6667, 0.6667, 0.2085], ["C", 0.8333, 0.0, 0.2085], ["C", 0.6667, 0.1667, 0.2085], ["C", 0.8333, 0.5, 0.2085], ["C", 0.0, 0.8333, 0.2085], ["C", 0.0, 0.3333, 0.2085], ["H", 0.1667, 0.6667, 0.2294], ["H", 0.3333, 0.0, 0.2294], ["H", 0.1667, 0.1667, 0.2294], ["H", 0.3333, 0.5, 0.2294], ["H", 0.5, 0.8333, 0.2294], ["H", 0.5, 0.3333, 0.2294], ["H", 0.6667, 0.6667, 0.2294], ["H", 0.8333, 0.0, 0.2294], ["H", 0.6667, 0.1667, 0.2294], ["H", 0.8333, 0.5, 0.2294], ["H", 0.0, 0.8333, 0.2294], ["H", 0.0, 0.3333, 0.2294], ["Nb", 0.007, 0.9319, 0.6617], ["O", 0.3322, 0.8743, 0.6094], ["N", 0.9374, 0.1418, 0.8648], ["Ba", 0.3489, 0.3132, 0.9295], ["Ba", 0.2415, 0.4271, 0.5891], ["Ba", 0.1093, 0.8461, 0.5851], ["Nb", 0.9389, 0.9969, 0.884], ["O", 0.0843, 0.407, 0.6295], ["O", 0.5975, 0.4894, 0.9001], ["O", 0.4135, 0.9037, 0.8873], ["O", 0.4534, 0.4706, 0.7476], ["O", 0.4459, 0.6849, 0.6178], ["O", 0.9284, 0.8584, 0.8601], ["O", 0.716, 0.0808, 0.7556], ["O", 0.0286, 0.1155, 0.664], ["O", 0.3247, 0.1461, 0.9657], ["Ba", 0.4689, 0.1835, 0.5991], ["Ba", 0.9946, 0.0479, 0.8167], ["Nb", 0.9743, 0.499, 0.7261], ["O", 0.1983, 0.8338, 0.9672], ["O", 0.1357, 0.2747, 0.7876], ["Ba", 0.9161, 0.3118, 0.6686], ["O", 0.8252, 0.6723, 0.9652], ["Ba", 0.8606, 0.6797, 0.8225], ["O", 0.4782, 0.2551, 0.6853], ["Ba", 0.59, 0.2053, 0.7328], ["Ba", 0.6132, 0.8101, 0.6624], ["O", 0.8847, 0.8364, 0.6335], ["Ba", 0.8605, 0.3804, 0.5988], ["O", 0.0318, 0.528, 0.5656], ["Ba", 0.7215, 0.6248, 0.7442], ["O", 0.2999, 0.1347, 0.5648], ["O", 0.4724, 0.2284, 0.8632], ["O", 0.3407, 0.5579, 0.921], ["Ba", 0.6391, 0.5927, 0.6045], ["O", 0.7779, 0.4482, 0.7042], ["Ba", 0.8495, 0.0438, 0.7171], ["O", 0.1228, 0.0662, 0.9009], ["O", 0.8472, 0.6704, 0.568], ["Ba", 0.8843, 0.1654, 0.9394], ["O", 0.121, 0.8784, 0.8175], ["O", 0.3863, 0.7898, 0.6815], ["Ba", 0.2069, 0.8594, 0.7073], ["O", 0.7537, 0.033, 0.8051], ["Ba", 0.2077, 0.6771, 0.6448], ["Ba", 0.2379, 0.2392, 0.7463], ["Ba", 0.8741, 0.0381, 0.6017], ["O", 0.6268, 0.9883, 0.6184], ["O", 0.1825, 0.9367, 0.6582], ["Ba", 0.269, 0.8669, 0.7818], ["O", 0.0186, 0.513, 0.9674], ["O", 0.6587, 0.2881, 0.9686], ["O", 0.4873, 0.9922, 0.5661], ["O", 0.0427, 0.4471, 0.9192], ["Ba", 0.0434, 0.88, 0.941], ["O", 0.9642, 0.0095, 0.9688], ["O", 0.1221, 0.6588, 0.7444], ["O", 0.8303, 0.4427, 0.7541], ["O", 0.59, 0.5581, 0.6671], ["Ba", 0.6531, 0.1078, 0.8709], ["O", 0.6592, 0.8194, 0.7383], ["Nb", 0.6503, 0.4229, 0.6749], ["N", 0.6626, 0.9958, 0.9791], ["Ba", 0.4689, 0.0277, 0.9408], ["Ba", 0.3717, 0.5172, 0.8065], ["O", 0.0103, 0.3453, 0.7268], ["O", 0.7853, 0.9225, 0.9087], ["Nb", 0.6636, 0.8961, 0.7763], ["Ba", 0.4935, 0.0535, 0.6578], ["Nb", 0.605, 0.4238, 0.8668], ["O", 0.7877, 0.4487, 0.8585], ["O", 0.3356, 0.684, 0.5665], ["Ba", 0.2984, 0.3557, 0.6589], ["Ba", 0.6082, 0.7186, 0.9441], ["O", 0.4805, 0.4859, 0.5662], ["Nb", 0.1882, 0.5162, 0.946], ["O", 0.7687, 0.7916, 0.7863], ["O", 0.3771, 0.3409, 0.619], ["Nb", 0.4933, 0.8446, 0.594], ["Ba", 0.3929, 0.6622, 0.732], ["O", 0.0054, 0.9995, 0.5662], ["O", 0.5737, 0.5354, 0.8427], ["O", 0.6631, 0.3369, 0.5667], ["Ba", 0.4519, 0.69, 0.877], ["O", 0.4967, 0.4869, 0.9667], ["N", 0.4666, 0.78, 0.7813], ["Ba", 0.8994, 0.2838, 0.7838], ["O", 0.9363, 0.854, 0.6942], ["O", 0.7002, 0.0763, 0.6853], ["Ba", 0.2418, 0.963, 0.8634], ["O", 0.26, 0.5576, 0.8458], ["O", 0.8623, 0.1956, 0.5666], ["Ba", 0.7979, 0.457, 0.9335], ["O", 0.3214, 0.0484, 0.745], ["N", 0.1642, 0.3527, 0.9634], ["O", 0.0535, 0.5794, 0.6929], ["O", 0.6922, 0.1992, 0.9145], ["N", 0.6427, 0.8399, 0.5715], ["Ba", 0.0348, 0.4232, 0.87], ["N", 0.7094, 0.3651, 0.6458], ["O", 0.3443, 0.6758, 0.9687]]}, "definitions": "The barrier for holes is the channel's valence edge less the insulator's, and that for electrons is the insulator's conduction edge less the channel's. By our own rule, the glass's valence edge passes over one filled level for every 20 anions, which in oxides usually puts it 0.2 to 0.7 eV under the highest, and with nitrogen can put it further. Its conduction edge passes over up to as many empty levels that are spread over fewer than ten atoms.", "run_times": ["r²SCAN and HSE06 on the channel's crystal (8 atoms): 8 s on 16 vCPUs (Intel Xeon).", "melt, quench and vibrations of the glass with PET-MAD, 6 runs (90 atoms): 1,623 to 1,801 s each on 4 vCPUs (AMD EPYC).", "r²SCAN relaxation of the glass in the DFT code, 6 runs (90 atoms): 170 to 760 s each on 16 vCPUs (AMD EPYC, Intel Xeon).", "levels of the glass in the DFT code, once with HSE06 and twice with dielectric-dependent PBE0, 6 runs (90 atoms): 284 to 591 s each on 16 vCPUs (AMD EPYC, Intel Xeon).", "melt and quench of the insulator on the channel with PET-MAD, 10 runs (269 atoms): 977 to 3,625 s each on 16 vCPUs (AMD EPYC).", "r²SCAN relaxation of the stack in the DFT code, 10 runs (365 atoms): 337 to 816 s each on 16 vCPUs (AMD EPYC, Intel Xeon)."]}